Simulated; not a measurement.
{"formula": "Sr3P3N7", "space_group": "P2/c", "property": "orbital make-up of the electronic states", "method": {"name": "r²SCAN, with Löwdin's projections of the states", "program": "our DFT code", "known_error": "In our tests on 61 crystals, our DFT code and VASP agreed within 0.05 eV on a centre and 1 point on a share nine times in ten, but another choice of orbitals often changes a share by 10 to 60% of itself, and typically moves a centre by 0.1 eV, or by 0.3 for an early metal's d and 0.7 for a metal's p."}, "notes": ["Our DFT code projects the states on free atoms' orbitals, made orthogonal by Löwdin's method, and our own script averages over energy, so counts and shares are approximate.", "A shell's centre is the mean energy of the middle 80% of its filled states, over all its element's atoms, and its marks are the means around their 10% and 90% points. Its count includes its share of the bonds, so a formally empty shell has one too.", "What a shell has below the lowest energy that is counted, as in the 2s bands of N, O and F, is left out, so its count can be short.", "Energies are from the valence-band top, and states are counted down to −12 eV. A shell may have gaps between its marks, so its centre is a mean and needn't be a level. Weight in a distant band can pull a mark far out, and the centre too.", "The shares of the highest filled and the lowest empty state are means over any states that are degenerate with them. Those within 0.3 eV can differ, since a flatter band nearby can outweigh that state.", "The rest of the states lies in shells that aren't named, such as most elements' outer s, or in no orbital, as between the atoms. Most metals' empty p shells aren't projected on, so their neighbours' counts and shares take in part of that weight.", "The empty d shell of Sr is projected on for the shares, and not for the counts.", "The d shell of Sr is wide enough to take in part of the neighbours' states, so its weight in the filled states can be too high.", "The remaining notes are on the crystal's structure and ground state.", "The gap in r²SCAN is typically 20 to 30% too narrow, by our tests."], "structure": {"cell": {"a": 6.897, "b": 7.439, "c": 7.09, "beta": 104.86}, "sites": [["Sr", "2e", 0, 0.0387, 0.25], ["Sr", "4g", 0.2371, 0.3964, 0.9497], ["P", "2f", 0.5, 0.1313, 0.25], ["P", "4g", 0.3257, 0.2068, 0.5754], ["N", "2f", 0.5, 0.7004, 0.25], ["N", "4g", 0.1094, 0.283, 0.5694], ["N", "4g", 0.3267, 0.014, 0.0996], ["N", "4g", 0.3826, 0.2669, 0.3667]], "relaxed_in": "r²SCAN", "starting_structure": "a calculated one from the Open Quantum Materials Database"}, "values": {"filled_shells": {"P 3p": {"electrons_per_atom": 1.4, "centre_eV": -6.64, "lower_mark_eV": -9.8, "upper_mark_eV": -2.7}, "N 2p": {"electrons_per_atom": 4.5, "centre_eV": -3.06, "lower_mark_eV": -7.8, "upper_mark_eV": -0.8}}, "shares_within_0.3_eV_of_the_valence_band_top_percent": {"N 2p": 90, "Sr 4d": 5, "P 3p": 1, "the rest": 4}, "shares_within_0.3_eV_of_the_conduction_band_bottom_percent": {"Sr 4d": 76, "N 2p": 6, "P 3p": 5, "the rest": 13}, "shares_of_the_highest_filled_state_percent": {"N 2p": 93, "Sr 4d": 3, "P 3p": 1, "the rest": 4}, "shares_of_the_lowest_empty_state_percent": {"Sr 4d": 85, "N 2p": 5, "P 3p": 2, "the rest": 7}}, "ground_state": {"method": "r²SCAN", "program": "our DFT code", "energy_above_hull_meV_per_atom": 0, "magnetic_order": "none"}, "run_times": {"this_property": ["Our DFT code, r²SCAN single point with density of states, 2 runs (26 atoms, 4×4×4 k-mesh, 576-point k-mesh for the density of states): 53 to 70 s each on 16 vCPUs (AMD EPYC).", "Of these, the runs added for the analysis of the shells (methods run: r²SCAN) used 19 vCPU-minutes.", "Of these, the runs added for the analysis of the band edges (methods run: r²SCAN) used 14 vCPU-minutes.", "A calculation may also rest on runs that weren't added for it."]}}